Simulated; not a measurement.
{"formula": "SnGe3O8", "space_group": "Immm", "property": "point defect", "of": {"defect": "Al on Sn's site"}, "method": {"name": "r²SCAN supercell at one k-point, searched from several starting structures in PBEsol, relaxed in VASP, given its energies by single points in our DFT code, corrected for its size, and set against HSE06's band edges, with VASP's changes of energy in a larger supercell of 252 atoms", "program": "VASP 6.6.1 for the supercells' structures, with our DFT code for their energies, our DFT code for the band edges and the permittivity, and pydefect 0.10.1 for the correction", "known_error": "Twenty-four acceptors' levels were 0.26 eV from measured ones on average, and mostly too deep, and localised holes were up to 0.8 eV too deep; formation energies were 0.5 eV off for Schottky and Frenkel pairs, nearly all in halides, and a like calculation of neutral oxygen vacancies was 0.8 eV off; those tests had no larger supercell, with which 21 acceptors' error fell from 0.22 to 0.16 eV. All those tests but the oxygen vacancies' had VASP's energies for the supercells, and not our DFT code's. The cells weren't relaxed again in our DFT code, which would usually change the energies only slightly. A capture's relaxation and emission peak are more sensitive to that."}, "notes": ["Charges from +1 to −1 were calculated, in a supercell of 96 atoms whose images lie 10.8 Å apart. There, at one mean-value k-point, away from Γ, VASP relaxed twelve defect structures with PBEsol, and then, with r²SCAN, the best at each charge that the defect held. A relaxation stops, often at its first step in the second functional, once it is predicted to gain under 4 meV more in the first or 8 meV in the second, and that gain is counted. One that runs out of steps may have up to 50 meV left. The size correction (after Kumagai and Oba) uses a static permittivity of 10.8 to 19.6 by axis.", "The remaining notes are on the crystal's structure and ground state.", "The gap of an oxide of Zn, Cd, In or tetravalent Sn in r²SCAN is often half the real one."], "caution": "Some of these results are doubtful; see the notes after them.", "structure": {"cell": {"a": 5.914, "b": 6.322, "c": 6.424}, "sites": [["Sn", "2a", 0, 0, 0], ["Ge", "2b", 0, 0.5, 0.5], ["Ge", "4f", 0.2527, 0.5, 0], ["O", "4i", 0, 0, 0.3144], ["O", "4j", 0.5, 0, 0.3107], ["O", "8n", 0.2667, 0.1998, 0]], "relaxed_in": "r²SCAN", "starting_structure": "an ordered model of a disordered alloy, made by putting other elements into a structure from the Materials Project or the Crystallography Open Database and relaxing it with the learned potential PET-OMat"}, "values": {"host_band_gap_eV": 3.28, "stable_charges": [0, -1], "further_charges_may_be_stable": true, "transition_levels": [{"charges": "0/-1", "above_valence_band_eV": 0.98, "below_conduction_band_eV": 2.3, "kind": "hole localised at the defect"}], "formation_energy_with_fermi_level_at_valence_band_top_eV": {"+1": 1.49, "0": 1.08, "-1": 2.05}, "formation_energy_with_fermi_level_in_mid_gap_eV": 0.41, "growth_for_these_energies": {"favours_the_defect": "most", "chemical_potentials_from_elements_at_0_K_eV": {"Al": -6.67, "Sn": -3.41}, "in_equilibrium_with": ["the phases into which the crystal would decompose, in its place", "O₂ gas at 1000 K and 1 bar", "solid GeO₂ from the Materials Project", "solid Al₂GeO₅ (structure by analogy)"]}, "unpaired_electrons": {"0": 1, "-1": 0}, "capture_of_a_carrier": {"charge_before": 0, "captures": "electron", "zero_phonon_line_eV": 2.3, "relaxation_energy_eV": 1.13, "mean_phonon_energy_meV": 65, "huang_rhys_factor": 17.4, "classical_barrier_to_nonradiative_capture_eV": 0.3, "emission_peak_if_radiative_eV": 1.17, "emission_width_at_300_K_eV": 0.69}}, "ground_state": {"method": "r²SCAN", "program": "our DFT code", "energy_above_hull_meV_per_atom": 42, "magnetic_order": "none"}, "notes_on_the_results": {"notes": ["Aligned by the mean electrostatic potential, HSE06's valence-band top lies 0.92 eV below r²SCAN's, and its conduction-band bottom 0.29 eV above r²SCAN's, whose gap is 2.07 eV with the supercell's settings. These values leave out spin–orbit coupling, which hardly changes the ground state's gap. Unless it is said below, a deep level stays put while those edges move, so its depth changes by that edge's shift.", "The formation energies and levels are from single points in our DFT code with r²SCAN, at the same k-point, on the structures that VASP relaxed: the perfect cell's and the defect's at charges of +1, 0 and −1, and also as the trapped hole distorts it. The elements' energies are our DFT code's too, as the chemical potentials are. The structures, the spins, the orbitals that decide which states count, the changes in the larger supercell and the relaxation that follows a capture are VASP's. So are r²SCAN's own gap and band edges above, and the energy by which the perfect crystal traps a carrier, which therefore compares only roughly with the energies here.", "With r²SCAN, VASP also relaxed the states that are stable or nearly so in a larger supercell, of 252 atoms whose images lie 14.1 Å apart, and corrected them likewise. That changed their energies by −0.06 eV at 0 with the hole trapped and −0.08 eV at −1. The results include those changes, while the structures, the relaxation that follows a capture and any other state's energy are the first cell's. Counting from the valence-band top, the first cell alone gave (0/−1) at 0.99 eV.", "At the level (0/−1) the hole is localised on a single O (one with 1 Al and 2 Ge neighbours). Its energy is taken from the orbital that it empties, in the distorted cell with that orbital filled, since r²SCAN would spread it out, and moves with the valence-band top from r²SCAN to HSE06. It isn't known whether the defect can turn positive, since no starting structure put a second hole into the first one's distortion.", "At a charge of −1, it has 6 O at 1.89 to 1.93 Å, where Sn had 6 O at 2.02 Å. At a charge of 0 the defect has the localised hole. 79% of its orbital is on one O. The O's 2 bonds to Ge, of 1.89 Å, lengthen by 0.13 Å, and its bond to Al, of 1.92 Å, lengthens by 0.11 Å.", "At a charge of +1 it or the atoms near it can rearrange, but the best such structure that was found misses being stable by 0.41 eV where it comes nearest: it has 6 O at 1.78 to 1.98 Å, where Sn had 6 O at 2.02 Å, and lies 0.3 Å off the site, and one O atom has moved 0.9 Å off its site.", "These energies put the crystal 42 meV per atom above its competing phases of other formulas, so it is taken as level with them, which narrows the chemical potentials' range or fixes them.", "At a charge of 0 the defect can capture an electron from the conduction-band bottom, which frees 2.30 eV. The atoms then move, by 1.8 amu^½ Å in mass-weighted distance, and give 1.13 eV to phonons, so the emission peaks at 1.17 eV. Of that relaxation, 0.32 eV is the correction for the cell's size, mostly for the ions' polarisation beyond it. The motion and its forces are only those within the cell. By the forces that set off that motion, the phonons' mean energy is 65 meV, and so the Huang–Rhys factor is 17. That makes the band 0.64 eV wide at half its height in the cold, and 0.69 eV at 300 K. The two states' parabolas cross 0.30 eV up, which is the classical barrier to capture without light. Any error in HSE06's gap passes into these energies. Stiff modes rule the phonons' mean energy, so the Huang–Rhys factor is a lower bound. In our tests in GaN, this method's emission peaks were 0.15 to 0.9 eV too low.", "By this method a hole also traps itself in the perfect crystal, by 0.21 eV, so no more than the rest of its depth binds it to the defect.", "O₂ is taken as no richer than at 1000 K and 1 bar, and all else is at 0 K. With the Fermi level less than 1.23 eV below the conduction-band bottom its energy is below zero, so it would form until it had pushed the Fermi level back.", "Only the nearest neighbours are listed, so longer bonds may be left out. HSE06 often makes so wide a gap too narrow, by a few tenths of an eV or, in the widest, by over 2 eV, so levels may lie further from one edge or both than is given, and one just inside the true gap may be missed. The edges' error also passes into the formation energies of charged states, and of those with a shallow or localised carrier."]}, "run_times": {"this_property": ["Our DFT code, r²SCAN single point, 6 runs: from 5 s (12 atoms, 72 k-points) to 65 s (96 atoms, 1 k-point, spin-polarised) on 4 vCPUs (Intel Xeon), summing to 3.4 min.", "Our DFT code, HSE06 single point (12 atoms, 108 k-points): 17 s on 16 vCPUs (AMD EPYC).", "Our DFT code, r²SCAN single point with band energies, 2 runs (12 atoms, 192 k-points): 6 s (bands at 4 k-points) and 11 s (bands at 18 k-points) on 4 vCPUs.", "Our DFT code, r²SCAN DFPT Γ-point phonons, permittivity and Born charges with their ground state (12 atoms, 5×5×5 k-mesh, further k-points of its own for the field's response): 95 s on 4 vCPUs (Intel Xeon 6975P-C).", "pydefect, finite-size charge corrections, 18 runs: 2 to 5 s each on 4 vCPUs, summing to 46 s.", "Its runs, timed or not, include those on the perfect crystal, and any on an element, but not those behind its hull of competing phases."]}}